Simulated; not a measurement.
{"formula": "Cu3SbSe3", "space_group": "Pnma", "property": "relaxed structure and ground state", "method": {"name": "PBE", "program": "dft", "in_general": "The crystal is relaxed with density functional theory in a plane-wave PAW code, using PBE, a GGA functional, with spin. DFT starts from a learned potential's guess (PET-MAD or PET-OMat) where that lies near the starting structure, and from the starting structure too where the guess goes far. A few collinear magnetic orders are tried wherever a moment survives, and the relaxation keeps the starting symmetry unless such an order lowers it. All this is at 0 K, for perfectly ordered crystals, without zero-point energy, spin–orbit coupling, a Hubbard U or long-range dispersion forces."}, "values": {"volume_Å3_per_atom": 21.31, "density_g_per_cm3": 6.11, "formation_energy_eV_per_atom": -0.129, "band_gap_eV": 0.51, "least_direct_gap_eV": 0.65, "magnetic_order": "none"}, "structure": {"cell": {"a": 8.09, "b": 10.659, "c": 6.92}, "sites": [["Cu", "4c", 0.2099, 0.25, 0.0483], ["Cu", "8d", 0.108, 0.0512, 0.228], ["Sb", "4c", 0.2459, 0.25, 0.616], ["Se", "4c", 0.0081, 0.25, 0.354], ["Se", "8d", 0.1533, 0.0593, 0.8449]], "relaxed_in": "PBE", "starting_structure": "a measured one from the Crystallography Open Database", "before_relaxation": {"space_group": "Pnma", "cell": {"a": 7.986, "b": 10.614, "c": 6.837}, "sites": [["Cu", "4c", 0.1912, 0.25, 0.0691], ["Cu", "8d", 0.0913, 0.0427, 0.2554], ["Sb", "4c", 0.2511, 0.25, 0.6115], ["Se", "4c", 0.006, 0.25, 0.3643], ["Se", "8d", 0.1611, 0.0658, 0.8447]]}}, "measured": ["Measured at an unlisted temperature: a = 7.986 Å, b = 10.614 Å and c = 6.837 Å (Pfitzner, Zeitschrift für anorganische und allgemeine Chemie 621, 685, 1995; COD 1536567). The relaxed volume is 3.0% larger. In the measured cell, the relaxed fractional coordinates put every atom within 0.25 Å of its measured place. One Sb atom's nearest Cu in the measured crystal lies at 3.16 Å, and in the relaxed one those two lie 3.01 Å apart. One Cu atom's 2 nearest Cu in the measured crystal lie at a mean of 2.66 Å, and in the relaxed one the same atoms lie at a mean of 2.59 Å. Either the calculation or the measurement may be at fault, since published coordinates are often much less sure than the cell."], "notes_on_the_results": {"notes": ["Relaxed Cu₃SbSe₃: space group Pnma, 28 atoms in the primitive cell, 21.31 Å³ per atom, 6.11 g/cm³", "Neighbours: Cu1 has 4 Se (3 at 2.51 and 1 at 2.67 Å), 2 Cu at 2.59 Å and 1 Sb at 3.01 Å [CuSe₄ tetrahedron]. Cu2 has 4 Se at 2.40 to 2.68 Å and 1 Cu at 2.59 Å [CuSe₄, with angles of 86 to 125°]. Sb has 3 Se (1 at 2.64 and 2 at 2.68 Å) and 1 Cu at 3.01 Å [SbSe₃, with angles of 98 and 102°]. Se1 has 4 Cu (2 at 2.43, 1 at 2.51 and 1 at 2.67 Å) and 1 Sb at 2.64 Å. Se2 has 4 Cu at 2.40 to 2.68 Å and 1 Sb at 2.68 Å.", "DFT ends in this structure both from the starting structure and from a learned potential's guess.", "Formation energy: −0.129 eV per atom, from fcc Cu (space group Fm-3m), rhombohedral Sb (space group R-3m) and trigonal Se (space group P3_121).", "Magnetism: no moments survive from a start with parallel spins.", "Band gap (PBE): 0.51 eV, indirect, from Γ to a point near k = (0, 0.2, 0.26). At their nearest, the two edges' k-points lie 0.26 Å⁻¹ apart. The least direct gap is 0.65 eV, at a point near k = (0.17, 0, 0). Here k is in the reciprocal axes of the conventional cell."]}, "run_times": {"this_calculation": ["The learned potential PET-MAD, first guess at the structure, which DFT may not use (28 atoms): 16 s on 4 vCPUs (AMD EPYC).", "PBE single point, 3 runs (28 atoms): from 39 s (72 k-points) to 42 s (24 k-points, spin-polarised) on 4 vCPUs (AMD EPYC), summing to 2.0 min.", "PBE single point, 2 runs (28 atoms, 96 k-points): 17 to 20 s each on 16 vCPUs (AMD EPYC).", "PBE relaxation, 2 runs (28 atoms): 15 s (24 k-points, 7 steps) and 22 s (36 k-points, 9 steps) on 16 vCPUs (AMD EPYC).", "PBE single point with band energies, 3 runs (28 atoms, 54 k-points): from 14 s (bands at 20 k-points) to 1.9 min (bands at 73 k-points) on 16 vCPUs (AMD EPYC), summing to 2.8 min.", "Together these used 74 vCPU-minutes."]}}